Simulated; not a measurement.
{"material": "amorphous SiO₂/largely crystalline HfO₂ with an oxide layer of 75% Ag and 25% Ti", "family": "dipole layers between amorphous silica and largely crystalline hafnia", "design": {"dopant": "Ag", "codopant": "Ti", "share": 25}, "added_cations_1e14_per_cm2": {"Ag": 5.44, "Ti": 1.81}, "method": "Learned potentials made this structure. NEP89 quenched the two films, and PET-MAD relaxed them, and then, with every mass set to 25 u, melted the middle of the stack at 5000 K, held it at 3200 K for 4.5 ps, cooled it to 1400 K in 9 ps and then to 100 K, and relaxed it. r²SCAN at 500 eV (PAW, Γ point, dipole correction) then relaxed it for up to 12 steps, towards 0.12 eV/Å. Atoms tagged 0 stayed where the potentials put them, and those tagged 2 moved as one body. The undoped stacks' and crystalline oxides' values were calculated beforehand in the DFT code, with the same PAW files. A threshold shift is the vacuum step of a blank, which is the same stack with a layer of HfO₂, less this stack's.", "check_against_measurements": "This method missed its check: for six elements, differences between mean shifts were 0.32 V off, where 0.25 was allowed and predicting no change gives 0.44. That supports a large change's direction, and not its size. The other quantities are unchecked. No measured shift was compared for Ag. Measured with Ti alone, in other stacks: about +0.25 V for 1 nm of its oxide (Maeng et al., Applied Physics Letters 96, 082905, 2010).", "limits": "There is no silicon channel, gate metal or fixed charge, and the layer was put at the interface by hand. The potentials have no explicit long-range electrostatics. PET-MAD's energies favour large dipoles more than r²SCAN's do, so it probably exaggerates differences between layers. The slab's free faces can set its gap. The melt's height is fixed by an assumed volume for each oxide, which the added thickness mostly repeats.", "note": "This is one small glass. Its step scatters from glass to glass by 0.6 to 1.2 V, depending on the layer, so only the mean of many is a prediction. A state's shares are as the DFT code divides it among the atoms, and another division would give other shares.", "zero_of_the_shifts": "The blank only adds HfO₂ to HfO₂, which should shift nothing, yet its vacuum step lies 0.26 ± 0.05 V from that of the stack with no layer, for an unknown cause. So the zero of these shifts is unsure by about that much, and those from the blank were mostly more negative than the measured ones.", "threshold_shift_of_all_cells_V": {"mean": -0.882, "standard_error": 0.079, "cells": 122, "mean_from_the_stack_with_no_layer": -0.603}, "r2SCAN": {"vacuum_step_hafnia_less_silica_eV": -0.914, "slab_gap_eV": 2.407, "highest_filled_state_shares": {"O": 0.45, "Si": 0.0, "Hf": 0.02, "Ag": 0.52, "Ti": 0.01}, "lowest_empty_state_shares": {"O": 0.38, "Si": 0.0, "Hf": 0.06, "Ag": 0.5, "Ti": 0.05}, "threshold_shift_V": -0.709, "largest_force_left_eV_per_angstrom": 0.099, "dopants": {"Ag": {"effective_coordination_number": 3.29, "oxygen_bond_angstrom": 2.322, "share_of_its_oxygens_on_Si": 0.21, "share_of_its_oxygens_on_Hf": 0.74}, "Ti": {"effective_coordination_number": 4.09, "oxygen_bond_angstrom": 1.851, "share_of_its_oxygens_on_Si": 0.38, "share_of_its_oxygens_on_Hf": 0.38}}, "Si_O_Si_bridges": 45, "oxygens_on_one_Si": 6, "O_O_bonds": 0}, "structure_from_the_learned_potentials": {"cell_angstrom": [10.5, 10.5, 28.0], "elements": "O Si O Si O O O Si Si Si Si O O O O O O O Si O O O O O O O O Si Si O O O Si Si Si Si O O O O O Si O Si Si O O Si O O O Si Si Si O O Si O O O O O O O O O O Si Si O O Si O O O O Hf O Hf O Hf O O O O O O O Hf O O O O Hf O Hf Hf Hf Hf Hf O O O O O O O O Hf Hf O O O O O O O O Hf Hf O O Hf O Hf O O Hf O Hf O Hf O O Hf O Hf O Hf Hf O Hf O O O Ag Ag O Ti Ag O Ag O O Ti Ag O Ag O", "tags": "111000110111011110001100110111010010110011110001111000000001000001000001122112111111121221121221221122221211112111222112122222222112112122121122111111111111111", "positions_angstrom": [[8.623, 4.957, 12.175], [1.596, 3.039, 13.166], [6.044, 2.572, 9.111], [8.991, 2.382, 6.116], [5.299, 9.043, 7.015], [9.316, 6.219, 5.03], [1.349, 1.667, 12.365], [7.66, 0.941, 11.379], [4.609, 7.704, 7.598], [1.984, 5.206, 11.056], [5.228, 2.315, 10.506], [1.888, 0.155, 10.298], [9.418, 9.768, 7.377], [8.277, 1.856, 12.569], [7.089, 5.229, 9.408], [2.937, 6.496, 10.954], [4.444, 5.126, 9.18], [3.86, 3.095, 7.903], [1.38, 1.75, 6.475], [6.755, 5.609, 5.022], [2.35, 4.106, 12.174], [4.514, 7.834, 9.22], [10.026, 8.776, 5.029], [5.055, 3.831, 5.763], [5.476, 3.778, 11.186], [8.279, 1.488, 9.961], [8.08, 2.36, 7.47], [4.301, 7.362, 10.766], [9.546, 5.983, 11.31], [9.094, 7.506, 11.704], [10.437, 7.407, 7.227], [6.03, 1.162, 11.33], [5.292, 5.45, 5.696], [2.692, 6.386, 6.047], [2.76, 1.012, 9.234], [8.342, 5.941, 8.655], [5.575, 6.366, 11.124], [9.541, 5.694, 9.699], [0.071, 2.704, 6.388], [8.96, 0.892, 5.411], [1.993, 4.444, 9.597], [1.433, 0.13, 11.876], [0.599, 5.797, 11.628], [9.406, 9.024, 11.176], [9.948, 10.167, 5.879], [8.339, 5.241, 7.215], [8.464, 3.611, 5.197], [7.32, 1.68, 8.676], [8.01, 9.85, 11.384], [10.473, 9.915, 11.973], [5.315, 4.463, 14.367], [4.161, 2.634, 6.381], [5.199, 0.071, 7.53], [8.218, 5.172, 5.596], [0.951, 0.298, 5.876], [2.693, 2.35, 5.709], [10.4, 7.28, 5.596], [2.547, 5.174, 7.14], [3.906, 0.121, 8.508], [10.082, 8.834, 9.695], [8.208, 7.57, 8.496], [5.4, 6.366, 7.063], [3.919, 6.022, 5.012], [6.625, 0.3, 8.237], [1.715, 1.569, 8.038], [3.659, 1.994, 10.245], [4.995, 1.237, 6.404], [9.597, 8.398, 8.227], [3.162, 4.442, 8.468], [3.12, 7.67, 6.941], [1.366, 6.71, 5.195], [5.711, 5.042, 10.186], [6.838, 9.321, 16.73], [2.0, 9.77, 22.983], [2.001, 6.273, 22.988], [2.793, 9.387, 15.698], [4.918, 4.621, 18.678], [1.998, 2.77, 22.984], [4.833, 9.732, 16.402], [8.529, 9.498, 18.821], [4.155, 1.411, 18.845], [0.143, 0.795, 17.023], [3.152, 10.256, 18.248], [4.796, 8.004, 17.462], [5.615, 2.798, 19.377], [4.405, 4.523, 20.974], [5.648, 9.686, 19.394], [9.655, 4.528, 20.973], [3.151, 8.021, 22.559], [0.486, 9.868, 19.316], [8.467, 2.607, 18.858], [9.658, 8.02, 20.974], [3.089, 6.615, 14.351], [3.147, 1.021, 22.556], [6.926, 1.023, 21.17], [10.074, 7.989, 18.822], [0.565, 9.771, 21.454], [5.816, 6.272, 21.458], [3.636, 7.699, 19.005], [6.85, 8.358, 18.508], [9.652, 1.027, 20.971], [1.68, 4.523, 21.169], [9.691, 9.775, 22.922], [9.689, 2.775, 22.924], [3.136, 5.775, 18.922], [9.693, 6.272, 22.93], [2.535, 3.085, 14.454], [1.992, 4.788, 16.565], [1.523, 9.716, 17.181], [8.689, 4.711, 18.826], [6.93, 4.524, 21.168], [5.633, 6.468, 19.358], [8.356, 6.828, 18.655], [10.073, 4.49, 17.533], [4.401, 1.022, 20.974], [7.252, 6.272, 22.987], [4.442, 9.773, 22.932], [1.804, 7.994, 18.242], [3.497, 8.516, 13.766], [8.397, 1.023, 22.556], [7.972, 3.692, 14.901], [4.442, 6.27, 22.927], [8.401, 8.022, 22.558], [1.685, 8.022, 21.168], [3.148, 4.52, 22.558], [7.249, 2.774, 22.985], [6.932, 8.021, 21.17], [5.812, 2.774, 21.458], [7.251, 9.771, 22.984], [9.78, 1.12, 18.888], [10.33, 8.458, 16.774], [5.813, 9.771, 21.459], [5.044, 1.151, 17.047], [2.307, 9.818, 12.916], [0.562, 2.773, 21.455], [6.978, 4.589, 17.71], [8.399, 4.523, 22.557], [1.676, 1.022, 21.167], [1.509, 4.46, 18.451], [0.564, 6.273, 21.458], [3.187, 3.129, 18.57], [3.442, 4.783, 15.093], [4.407, 8.028, 20.977], [4.439, 2.772, 22.926], [4.708, 4.799, 16.708], [8.627, 10.471, 16.31], [6.39, 6.722, 13.206], [4.371, 8.423, 11.932], [6.499, 4.781, 15.706], [0.952, 6.637, 16.096], [0.585, 2.677, 19.326], [7.002, 1.915, 17.492], [7.007, 6.409, 15.283], [0.06, 3.474, 13.626], [8.763, 3.478, 13.304], [9.941, 2.772, 16.052], [0.352, 6.092, 19.375], [8.652, 7.538, 15.829], [5.116, 9.288, 14.528]]}, "structure_after_r2SCAN": {"cell_angstrom": [10.5, 10.5, 28.0], "elements": "O Si O Si O O O Si Si Si Si O O O O O O O Si O O O O O O O O Si Si O O O Si Si Si Si O O O O O Si O Si Si O O Si O O O Si Si Si O O Si O O O O O O O O O O Si Si O O Si O O O O Hf O Hf O Hf O O O O O O O Hf O O O O Hf O Hf Hf Hf Hf Hf O O O O O O O O Hf Hf O O O O O O O O Hf Hf O O Hf O Hf O O Hf O Hf O Hf O O Hf O Hf O Hf Hf O Hf O O O Ag Ag O Ti Ag O Ag O O Ti Ag O Ag O", "tags": "111000110111011110001100110111010010110011110001111000000001000001000001122112111111121221121221221122221211112111222112122222222112112122121122111111111111111", "positions_angstrom": [[8.768, 4.918, 12.119], [1.883, 3.062, 13.119], [6.065, 2.567, 9.118], [8.991, 2.382, 6.116], [5.299, 9.043, 7.015], [9.316, 6.219, 5.03], [1.654, 1.622, 12.43], [7.71, 0.951, 11.386], [4.609, 7.704, 7.598], [2.071, 5.29, 11.028], [5.258, 2.326, 10.519], [1.917, 0.156, 10.29], [9.418, 9.768, 7.377], [8.401, 1.841, 12.549], [7.11, 5.214, 9.42], [3.001, 6.599, 10.95], [4.452, 5.109, 9.193], [3.86, 3.095, 7.903], [1.38, 1.75, 6.475], [6.755, 5.609, 5.022], [2.512, 4.164, 12.087], [4.56, 7.842, 9.194], [10.026, 8.776, 5.029], [5.055, 3.831, 5.763], [5.493, 3.785, 11.192], [8.306, 1.464, 9.947], [8.08, 2.36, 7.47], [4.398, 7.411, 10.746], [9.629, 6.004, 11.283], [9.163, 7.528, 11.713], [10.437, 7.407, 7.227], [6.083, 1.19, 11.356], [5.292, 5.45, 5.696], [2.692, 6.386, 6.047], [2.777, 1.024, 9.231], [8.342, 5.941, 8.655], [5.621, 6.388, 11.128], [9.579, 5.733, 9.672], [0.071, 2.704, 6.388], [8.96, 0.892, 5.411], [1.989, 4.511, 9.582], [1.526, 0.103, 11.88], [0.685, 5.863, 11.605], [9.463, 9.059, 11.179], [9.948, 10.167, 5.879], [8.339, 5.241, 7.215], [8.464, 3.611, 5.197], [7.331, 1.671, 8.677], [8.043, 9.845, 11.408], [10.504, 10.001, 11.961], [5.772, 4.682, 14.089], [4.161, 2.634, 6.381], [5.199, 0.071, 7.53], [8.218, 5.172, 5.596], [0.951, 0.298, 5.876], [2.693, 2.35, 5.709], [10.4, 7.28, 5.596], [2.547, 5.174, 7.14], [3.906, 0.121, 8.508], [10.101, 8.842, 9.689], [8.208, 7.57, 8.496], [5.4, 6.366, 7.063], [3.919, 6.022, 5.012], [6.625, 0.3, 8.237], [1.715, 1.569, 8.038], [3.69, 1.998, 10.238], [4.995, 1.237, 6.404], [9.597, 8.398, 8.227], [3.162, 4.442, 8.468], [3.12, 7.67, 6.941], [1.366, 6.71, 5.195], [5.725, 5.06, 10.209], [7.482, 9.507, 16.413], [2.672, 10.02, 22.697], [2.673, 6.522, 22.701], [3.421, 9.696, 15.478], [5.532, 4.855, 18.412], [2.67, 3.02, 22.697], [5.495, 9.94, 16.089], [9.182, 9.783, 18.538], [4.865, 1.644, 18.553], [0.766, 1.033, 16.801], [3.813, 10.476, 18.058], [5.416, 8.261, 17.197], [6.294, 3.038, 19.084], [5.077, 4.773, 20.688], [6.34, 9.973, 19.104], [10.326, 4.778, 20.686], [3.823, 8.271, 22.273], [1.148, 10.102, 19.034], [9.064, 2.831, 18.572], [10.33, 8.27, 20.688], [3.5, 6.76, 14.193], [3.819, 1.271, 22.27], [7.598, 1.273, 20.884], [10.729, 8.212, 18.532], [1.237, 10.02, 21.168], [6.488, 6.522, 21.172], [4.254, 7.942, 18.738], [7.503, 8.617, 18.227], [10.323, 1.277, 20.685], [2.352, 4.773, 20.883], [10.363, 10.024, 22.636], [10.361, 3.025, 22.637], [3.768, 6.021, 18.672], [10.365, 6.522, 22.643], [2.908, 3.172, 14.338], [2.549, 4.981, 16.366], [2.161, 10.007, 17.002], [9.222, 4.926, 18.557], [7.602, 4.774, 20.882], [6.28, 6.72, 19.076], [8.997, 7.081, 18.37], [10.644, 4.764, 17.317], [5.073, 1.272, 20.687], [7.924, 6.522, 22.7], [5.114, 10.023, 22.645], [2.444, 8.217, 17.912], [3.827, 8.664, 13.674], [9.069, 1.273, 22.269], [8.29, 3.706, 14.825], [5.114, 6.52, 22.641], [9.073, 8.271, 22.272], [2.357, 8.272, 20.881], [3.819, 4.77, 22.271], [7.921, 3.024, 22.698], [7.604, 8.271, 20.883], [6.484, 3.023, 21.171], [7.923, 10.021, 22.698], [10.325, 1.312, 18.618], [10.939, 8.748, 16.509], [6.485, 10.021, 21.172], [5.688, 1.36, 16.729], [2.335, 9.638, 12.842], [1.234, 3.023, 21.168], [7.53, 4.85, 17.43], [9.071, 4.773, 22.271], [2.348, 1.272, 20.881], [2.118, 4.685, 18.252], [1.236, 6.523, 21.172], [3.854, 3.354, 18.315], [3.926, 4.904, 14.858], [5.079, 8.278, 20.69], [5.111, 3.022, 22.64], [5.229, 5.068, 16.435], [9.298, 10.638, 15.917], [6.822, 7.665, 13.064], [4.56, 8.586, 11.785], [6.962, 5.047, 15.42], [1.54, 6.88, 15.819], [1.207, 2.913, 19.055], [7.705, 2.241, 16.953], [7.655, 6.579, 14.929], [0.329, 3.477, 13.534], [9.004, 3.46, 13.227], [10.66, 3.024, 15.887], [1.05, 6.376, 19.111], [9.319, 7.678, 15.537], [5.634, 9.345, 14.212]]}, "run_times": ["melt and quench of 2 cells with the learned potential PET-MAD, 64 runs (159 atoms): 2,038 to 5,096 s each on 4 vCPUs (AMD EPYC, Intel Xeon).", "r²SCAN relaxation, 122 runs (159 atoms): 91 to 1,051 s each on 16 vCPUs (AMD EPYC, Intel Xeon).", "HSE06 single point, 4 runs (159 atoms): 439 to 852 s each on 16 vCPUs (AMD EPYC, Intel Xeon)."]}